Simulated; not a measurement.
{"formula": "Pt2AgAu", "space_group": "P4mm", "property": "band gap", "method": {"name": "HSE06, without phonons or spin–orbit coupling", "program": "dft", "known_error": "In our tests HSE06 closed several narrow gaps, of up to 0.3 eV, and an optical one of 0.75 eV. A zero can also be false where the real crystal has a lower symmetry."}, "caution": "The crystal's structure or ground state is in some doubt; see the notes after the results.", "structure": {"cell": {"a": 2.8, "c": 8.288}, "sites": [["Pt", "1a", 0, 0, 0], ["Pt", "1b", 0.5, 0.5, 0.2365], ["Ag", "1a", 0, 0, 0.4872], ["Au", "1b", 0.5, 0.5, 0.7475]], "relaxed_in": "r²SCAN", "starting_structure": "a calculated one from the Alexandria database"}, "values": {"band_gap_eV": 0.0, "band_gap_with_spin_orbit_eV": null}, "ground_state": {"method": "r²SCAN", "program": "dft", "energy_above_hull_meV_per_atom": 41, "band_gap_eV": 0.0, "band_gap_with_spin_orbit_eV": 0.0, "magnetic_order": "none"}, "notes_on_the_results": {"notes": ["HSE06 with spin–orbit coupling wasn't run, since so plain a metal would have no gap with it either.", "The remaining notes are on the crystal's structure and ground state.", "Another structure of this formula, one from our own calculations in space group P2/m, lies 41 meV per atom below the crystal.", "Spin–orbit coupling takes the ground state's density of states at the Fermi level from 0.78 to 0.61 per eV per atom. So large a change may come from a sharp peak, and is then unreliable."]}, "run_times": {"this_property": ["HSE06 single point with band energies (4 atoms, 288 k-points, bands at 6 k-points): 35 s on 16 vCPUs (Intel Xeon)."]}}